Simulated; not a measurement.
{"formula": "Ir5Sn7", "space_group": "I4mm", "property": "electron–phonon coupling and superconductivity", "method": {"name": "Harmonic phonons and their coupling to the electrons by linear response in r²SCAN, without spin–orbit coupling, and then the isotropic Eliashberg equations, with an assumed μ* of 0.13, the conventional value (arXiv:cond-mat/9604124), which we take at the phonons' root mean square energy", "program": "dft", "known_error": "In our tests on 39 superconductors it gave 0.3 to 5.5 times the measured transition temperature, and typically 1.3 times, on 20 its λ was typically 1.5 times the value inferred from experiment, and a few metals that hardly superconduct, or don't, got transitions of up to 12 K."}, "notes": ["The mesh of phonons stands for a supercell 13 Å wide. The electrons' smearing of 0.4 eV, with which the phonons were calculated, can hide a weak charge-density wave. For the sums over the Fermi surface, the phonons and their coupling were interpolated onto a much denser mesh.", "Spin–orbit coupling is left out, which may matter with Ir.", "A transition temperature of zero means that none was found down to 0.1 K.", "Our own script gets the gap at 0 K, which is Δ and not 2Δ, from the isotropic transition by Mitrović's fit, the coherence length from that gap, and the penetration depth from λ and the plasma energy, as means over directions for a crystal without defects."], "caution": "Some of these results are doubtful; see the notes after them.", "values": {"electron_phonon_coupling_lambda": 0.39, "lambda_by_the_element_that_moves": {"Ir": 0.2, "Sn": 0.19}, "three_lowest_branches_share_of_lambda_percent": 28, "most_strongly_coupled_share_of_the_zone_that_gives_half_of_lambda_percent": 44, "superconducting_temperature_K": 0.17, "superconducting_temperature_at_other_mu_star_K": {"0.10": 0.42, "0.16": 0}, "superconducting_temperature_anisotropic_K": 0.26, "superconducting_temperature_by_mcmillans_formula_K": 0.2, "superconducting_temperature_by_allen_and_dynes_formula_K": 0.2, "superconducting_gap_meV": 0.026, "london_penetration_depth_nm": 86, "coherence_length_nm": 2300, "sommerfeld_coefficient_with_phonon_enhancement_mJ_per_K2_per_mol_of_formula_units": 14, "states_of_both_spins_at_fermi_level_per_eV_per_atom": 0.35, "plasma_energy_eV": 2.7, "root_mean_square_fermi_speed_1e6_m_per_s": 0.4, "coupling_weighted_logarithmic_mean_phonon_energy_meV": 11, "coupling_weighted_root_mean_square_phonon_energy_meV": 14, "lambda_times_mean_square_phonon_energy_meV2": 72, "phonon_energy_below_which_half_of_lambda_lies_meV": 11, "highest_phonon_energy_meV": 28}, "structure": {"cell": {"a": 8.577, "c": 6.503}, "sites": [["Ir", "2a", 0, 0, 0], ["Ir", "8d", 0.2448, 0, 0.3243], ["Sn", "2a", 0, 0, 0.5998], ["Sn", "4b", 0, 0.5, 0.085], ["Sn", "8c", 0.2149, 0.2149, 0.9937]], "relaxed_in": "r²SCAN", "starting_structure": "a calculated one from the Materials Project"}, "ground_state": {"method": "r²SCAN", "program": "dft", "energy_above_hull_meV_per_atom": 3, "magnetic_order": "none"}, "notes_on_the_results": {"notes": ["The anisotropic transition temperature is from equations that let the gap vary over the Fermi surface, and follow the density of states away from the Fermi level. At a quarter of that temperature, the middle 90% of the states at the Fermi level have gaps of 0.025 to 0.055 meV, a spread of 87% of their mean. With a transition under 1 K, that spread is unsure, and isn't among the values.", "With an eighth of the points on the mesh for the Fermi surface, λ comes out within 1%, and the transition within 0.1 K. The full mesh's density of states is within 3% of the converged one. The phonons' own mesh wasn't refined."]}, "run_times": {"this_property": ["r²SCAN single point, 2 runs (12 atoms): 13 s (45 k-points) and 41 s (360 k-points) on 4 vCPUs (Intel Xeon).", "r²SCAN relaxation (12 atoms, 192 k-points, 2 steps): 16 s on 16 vCPUs (Intel Xeon).", "r²SCAN DFPT electron–phonon coupling with its ground state, Boltzmann resistivity and Eliashberg equations (12 atoms, 6×6×6 k-mesh, 2×2×2 q-mesh, 14×14×14 fine k- and q-mesh): 30 min on 60 vCPUs (Intel Xeon).", "Together these used 30 vCPU-hours."]}}